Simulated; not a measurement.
{"formula": "La4N2Se3", "space_group": "C2/m", "property": "orbital make-up of the electronic states", "method": {"name": "r²SCAN+rVV10, with Löwdin's projections of the states", "program": "our DFT code", "known_error": "In our tests on 61 crystals, our DFT code and VASP agreed within 0.05 eV on a centre and 1 point on a share nine times in ten, but another choice of orbitals often changes a share by 10 to 60% of itself, and typically moves a centre by 0.1 eV, or by 0.3 for an early metal's d and 0.7 for a metal's p."}, "notes": ["Our DFT code projects the states on free atoms' orbitals, made orthogonal by Löwdin's method, and our own script averages over energy, so counts and shares are approximate.", "A shell's centre is the mean energy of the middle 80% of its filled states, over all its element's atoms, and its marks are the means around their 10% and 90% points. Its count includes its share of the bonds, so a formally empty shell has one too.", "What a shell has below the lowest energy that is counted, as in the 2s bands of N, O and F, is left out, so its count can be short.", "Energies are from the valence-band top, and states are counted down to −12 eV. A shell may have gaps between its marks, so its centre is a mean and needn't be a level. Weight in a distant band can pull a mark far out, and the centre too.", "The shares of the highest filled and the lowest empty state are means over any states that are degenerate with them. Those within 0.3 eV can differ, since a flatter band nearby can outweigh that state.", "The rest of the states lies in shells that aren't named, such as most elements' outer s, or in no orbital, as between the atoms. Most metals' empty p shells aren't projected on, so their neighbours' counts and shares take in part of that weight.", "The d shell of La is wide enough to take in part of the neighbours' states, so its weight in the filled states can be too high.", "The f shell of La is empty in the free atom, so its count is mixed in from other states, and its weight in the filled states depends much on the projection.", "r²SCAN puts the empty f levels of La too low, so their share of the lowest empty states can be too high.", "These states are calculated without spin–orbit coupling, which would split Se 4p.", "The remaining notes are on the crystal's structure and ground state.", "The gap in r²SCAN+rVV10 is typically 20 to 30% too narrow, by our tests."], "caution": "The crystal's structure or ground state is in some doubt; see the notes after the results.", "structure": {"cell": {"a": 13.732, "b": 4.157, "c": 9.704, "beta": 124.32}, "sites": [["La", "4i", 0.1131, 0, 0.3967], ["La", "4i", 0.3086, 0, 0.8698], ["N", "4i", 0.3084, 0, 0.6423], ["Se", "2a", 0, 0, 0], ["Se", "4i", 0.384, 0, 0.2664]], "relaxed_in": "r²SCAN+rVV10", "starting_structure": "a guess, made by putting other elements into another crystal's structure, and relaxing or resizing it with learned potentials"}, "values": {"filled_shells": {"La 5d": {"electrons_per_atom": 1.7, "centre_eV": -2.09, "lower_mark_eV": -8.2, "upper_mark_eV": -0.8}, "La 4f": {"electrons_per_atom": 0.2, "centre_eV": -0.99, "lower_mark_eV": -4.6, "upper_mark_eV": -0.2}, "N 2p": {"electrons_per_atom": 3.8, "centre_eV": -1.02, "lower_mark_eV": -2.0, "upper_mark_eV": -0.3}, "Se 4p": {"electrons_per_atom": 4.6, "centre_eV": -1.83, "lower_mark_eV": -2.8, "upper_mark_eV": -0.6}}, "shares_within_0.3_eV_of_the_valence_band_top_percent": {"N 2p": 51, "Se 4p": 28, "La 5d": 8, "La 4f": 8, "the rest": 5}, "shares_within_0.3_eV_of_the_conduction_band_bottom_percent": {"La 5d": 80, "Se 4p": 8, "La 4f": 6, "N 2p": 2, "the rest": 4}, "shares_of_the_highest_filled_state_percent": {"N 2p": 59, "Se 4p": 21, "La 4f": 11, "La 5d": 5, "the rest": 4}, "shares_of_the_lowest_empty_state_percent": {"La 5d": 83, "Se 4p": 6, "La 4f": 4, "N 2p": 3, "the rest": 4}}, "ground_state": {"method": "r²SCAN+rVV10", "program": "our DFT code", "energy_above_hull_meV_per_atom": 20, "magnetic_order": "none"}, "notes_on_the_results": {"notes": ["The remaining notes are on the crystal's structure and ground state.", "The crystal lies 20 meV per atom above another structure of this formula, one built by analogy with a form of Ce₄N₂Se₃, in space group Pnma.", "Another structure of this formula, one from the Materials Project in space group C2/c, lies 18 meV per atom below the crystal."]}, "run_times": {"this_property": ["Our DFT code, r²SCAN+rVV10 single point with density of states (9 atoms, 7×7×7 k-mesh, 15×15×15 k-mesh for the density of states): 72 s on 16 vCPUs (AMD EPYC)."]}}